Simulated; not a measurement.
{"material": "ZrO2 with Ba on 3.12% of the cation sites and Nb on 6.25% of the cation sites, stress-free", "series": ["Fluorite oxides with 1 Ba on cation sites and 2 Nb on cation sites, in a cell of 32 formula units, stress-free: the host changes", "ZrO2 with 1 X on cation sites and 2 Nb on cation sites, in a cell of 32 formula units, stress-free: the element X changes", "ZrO2 with n Ba on cation sites and 2n Nb on cation sites, in a cell of 32 formula units, stress-free: the number n changes"], "method": "Plane-wave PAW DFT in our DFT code, with static nuclei, in a neutral periodic cell of 32 formula units, Zr29Nb2BaO64. Structures were searched with the learned potential PET-MAD, which also proposed the steps, and relaxed on r²SCAN+rVV10's forces at the k-point (¼, ¼, ¼). Values in r²SCAN, PBEsol and LDA are each relaxed again in that functional, on its own lattice, and HSE06's are single points on the r²SCAN+rVV10 structures. Energies, gaps and charges are taken on four k-points that include Γ, after a search for lower electronic states, which also tries spin in the main method, and in the others if the gap is narrow. A gap is between the last filled and the first empty level there, a defect's included. The smooth cutoff is centred at 570 eV, or 510 eV in HSE06. The cell's edges are free and its angles held, but for the monoclinic phase's own. The polar phase's long axis is a, its polar and spacer layers alternate along b, and its polar axis is c. Space groups are those of the pure oxides. Each phase was tested for a plateau by relaxing its atoms further, towards 0.001 eV/Å, and then its cell if they moved, and any fall of over 0.5 meV per formula unit was kept. The cations are in one fixed quasi-random arrangement. Coordinations are Hoppe's effective ones, with their weighted bond lengths. The search for the tetragonal phase leans against forms in which Hf and Zr lose their eighth bond, and of two searches for a sevenfold phase, one that keeps it whole is preferred to one that half collapses. Two cells' levels are lined up by the mean electrostatic potential at their O atoms. There is no vibrational, surface or interface energy.", "known_errors": ["The checks against measurements give mean differences, for r²SCAN+rVV10 unless another method is named. Our marks were set beforehand. A value's is in brackets, and changes between compositions or stresses have to be within 50% of their size, with 80% going the right way.", "The polar phase's lattice constants, against measured ones of HfO2 with Ce, Y or Zr and of ZrO2: 0.6% off on 16 values (mark 1%). This met our marks.", "The HSE06 gap, against a film of Hf0.5Zr0.5O2: 6% too high on 1 value (mark 10%). This met our marks.", "The tetragonal phase's energy over the monoclinic's at 0 K, against the heats of that change in hot HfO2 and ZrO2: 28% too high on 2 values (mark 30%); the change is 98% off. This missed our marks.", "Whether the dopants with which one lab found a high remanent polarisation (Y, La, Sr, Ba, Nd, Sm and Er) favour polar over monoclinic HfO2, at 6.25%, more than those with a low one (Al, Ga, In, Mg, Co and Ni): 42 of 42 pairs go the right way. This met our marks. The order within either group wasn't tested.", "Which way HfO2's phases move with more Y, Sr, Ba, Mg or Ce, against experiment: 5 of 6 go the right way. This met our marks. The wrong one is Mg's.", "Other dopants weren't checked, nor the effects of vacancies or strain.", "VASP's r²SCAN+rVV10 differs by 6% on 23 energies (of 36 meV per formula unit on average).", "In undoped crystals, on 33 energies (of 47 meV per formula unit on average), the differences from the RPA are 6% for r²SCAN+rVV10, 33% for r²SCAN, 13% for PBEsol, 35% for LDA and 50% for HSE06.", "A doped cell's stress-free phases are searched twice, the second time harder. So a lower form may remain.", "Another quasi-random arrangement of the dopants changed 84 energies between phases by 24% on average, and 28 meV per formula unit at most."], "energy_over_the_polar_phase_meV_per_formula_unit": {"monoclinic (P2₁/c)": {"r²SCAN+rVV10": -26.7, "r²SCAN": -40.5, "PBEsol": -43.6, "LDA": -32.0, "HSE06": -50.9, "methods_agree_on_the_sign": "yes"}, "antipolar orthorhombic (Pbca)": {"r²SCAN+rVV10": -15.5, "r²SCAN": -10.8, "PBEsol": -12.5, "LDA": -15.3, "HSE06": -7.9, "methods_agree_on_the_sign": "yes"}, "tetragonal (P4₂/nmc)": {"r²SCAN+rVV10": 15.9, "r²SCAN": 16.5, "PBEsol": 16.1, "LDA": -4.6, "HSE06": 16.2, "methods_agree_on_the_sign": "no"}}, "lowest_of_these": {"r²SCAN+rVV10": "monoclinic", "r²SCAN": "monoclinic", "PBEsol": "monoclinic", "LDA": "monoclinic", "HSE06": "monoclinic"}, "r²SCAN+rVV10_over_the_polar_phase_in_two_other_quasi_random_arrangements_searched_once_meV_per_formula_unit": [{"monoclinic": -26.5, "antipolar": -15.0, "tetragonal": 5.1}, {"monoclinic": -29.9, "antipolar": -11.2, "tetragonal": 14.2}], "changes": {"from": "ZrO2, stress-free", "the monoclinic (P2₁/c) phase's energy over the polar phase's, in meV per formula unit": {"r²SCAN+rVV10": 7.5, "r²SCAN": 9.9, "PBEsol": 9.1, "LDA": 7.5, "HSE06": 11.8, "methods_agree_on_the_sign": "yes"}, "the antipolar orthorhombic (Pbca) phase's energy over the polar phase's, in meV per formula unit": {"r²SCAN+rVV10": -1.7, "r²SCAN": -0.8, "PBEsol": -1.3, "LDA": -2.1, "HSE06": -0.5, "methods_agree_on_the_sign": "too close to tell"}, "the tetragonal (P4₂/nmc) phase's energy over the polar phase's, in meV per formula unit": {"r²SCAN+rVV10": -10.9, "r²SCAN": -13.9, "PBEsol": -9.9, "LDA": -14.7, "HSE06": -15.5, "methods_agree_on_the_sign": "yes"}, "the polar phase's gap, in eV": {"r²SCAN+rVV10": -1.09, "r²SCAN": -1.04, "PBEsol": -0.95, "LDA": -1.02, "HSE06": -1.13, "methods_agree_on_the_sign": "yes"}, "the polar phase's last filled and first empty levels, in eV": {"HSE06": [0.27, -0.86]}}, "phases": {"polar orthorhombic (Pca2₁)": {"search": "PET-MAD relaxed 51 starts, of which 51 kept this phase, and r²SCAN+rVV10 refined 2.", "r²SCAN+rVV10": {"a_b_c_A": [5.288, 5.077, 5.101], "volume_per_cation_site_A3": 34.24, "by_element": {"Nb": {"coordination": 6.5, "bond_A": 2.048, "bader_charge_e": 2.88}, "Zr": {"coordination": 6.6, "bond_A": 2.146, "bader_charge_e": 2.69}, "Ba": {"coordination": 7.0, "bond_A": 2.496, "bader_charge_e": 1.54}, "O": {"coordination": 3.3, "bond_A": 2.138, "bader_charge_e": -1.33}}, "mean_anion_shifts_from_fluorite_A": {"tetragonal_along_a": 0.361, "polar_along_c": 0.292, "antipolar_along_c": 0.284}, "rms_shift_from_the_pure_phase_A": 0.12}, "r²SCAN": {"a_b_c_A": [5.307, 5.089, 5.118]}, "PBEsol": {"a_b_c_A": [5.273, 5.067, 5.089]}, "LDA": {"a_b_c_A": [5.227, 5.032, 5.047]}, "gap_eV": {"r²SCAN+rVV10": 3.31, "r²SCAN": 3.36, "PBEsol": 2.92, "LDA": 2.88, "HSE06": 4.39}}, "monoclinic (P2₁/c)": {"search": "PET-MAD relaxed 51 starts, of which 51 kept this phase, and r²SCAN+rVV10 refined 2.", "r²SCAN+rVV10": {"a_b_c_A": [5.284, 5.139, 5.246], "angles_deg": [90.0, 90.0, 98.7], "volume_per_cation_site_A3": 35.2, "by_element": {"Nb": {"coordination": 6.6, "bond_A": 2.048, "bader_charge_e": 2.88}, "Zr": {"coordination": 6.7, "bond_A": 2.143, "bader_charge_e": 2.68}, "Ba": {"coordination": 6.7, "bond_A": 2.485, "bader_charge_e": 1.54}, "O": {"coordination": 3.3, "bond_A": 2.137, "bader_charge_e": -1.33}}}, "r²SCAN": {"a_b_c_A": [5.327, 5.166, 5.242], "angles_deg": [90.0, 90.0, 99.0]}, "PBEsol": {"a_b_c_A": [5.29, 5.139, 5.226], "angles_deg": [90.0, 90.0, 99.2]}, "LDA": {"a_b_c_A": [5.232, 5.094, 5.196], "angles_deg": [90.0, 90.0, 99.1]}, "gap_eV": {"r²SCAN+rVV10": 3.26, "r²SCAN": 3.25, "PBEsol": 2.84, "LDA": 2.86, "HSE06": 4.35}, "last_filled_and_first_empty_levels'_shifts_from_the_polar_phase_eV": {"HSE06": [0.06, 0.02]}}, "antipolar orthorhombic (Pbca)": {"search": "PET-MAD relaxed 51 starts, of which 51 kept this phase, and r²SCAN+rVV10 refined 2.", "r²SCAN+rVV10": {"a_b_c_A": [5.273, 5.045, 5.102], "volume_per_cation_site_A3": 33.93, "by_element": {"Nb": {"coordination": 6.5, "bond_A": 2.048, "bader_charge_e": 2.87}, "Zr": {"coordination": 6.8, "bond_A": 2.15, "bader_charge_e": 2.69}, "Ba": {"coordination": 7.0, "bond_A": 2.504, "bader_charge_e": 1.54}, "O": {"coordination": 3.3, "bond_A": 2.14, "bader_charge_e": -1.33}}}, "r²SCAN": {"a_b_c_A": [5.283, 5.059, 5.118]}, "PBEsol": {"a_b_c_A": [5.261, 5.036, 5.089]}, "LDA": {"a_b_c_A": [5.223, 4.999, 5.046]}, "gap_eV": {"r²SCAN+rVV10": 3.22, "r²SCAN": 3.22, "PBEsol": 2.82, "LDA": 2.81, "HSE06": 4.3}, "last_filled_and_first_empty_levels'_shifts_from_the_polar_phase_eV": {"HSE06": [0.09, 0.0]}}, "tetragonal (P4₂/nmc)": {"search": "PET-MAD relaxed 51 starts, of which 51 kept this phase, and r²SCAN+rVV10 refined 8.", "r²SCAN+rVV10": {"a_b_c_A": [5.234, 5.116, 5.101], "volume_per_cation_site_A3": 34.14, "by_element": {"Nb": {"coordination": 4.7, "bond_A": 1.942, "bader_charge_e": 2.84}, "Zr": {"coordination": 6.6, "bond_A": 2.152, "bader_charge_e": 2.69}, "Ba": {"coordination": 7.9, "bond_A": 2.524, "bader_charge_e": 1.54}, "O": {"coordination": 3.1, "bond_A": 2.137, "bader_charge_e": -1.33}}, "rms_shift_from_the_pure_phase_A": 0.19, "share_of_Hf_and_Zr_with_eight_bonds_of_those_that_vacancies_allow": 0.83}, "r²SCAN": {"a_b_c_A": [5.267, 5.125, 5.113]}, "PBEsol": {"a_b_c_A": [5.211, 5.106, 5.091]}, "LDA": {"a_b_c_A": [5.06, 5.131, 5.06]}, "gap_eV": {"r²SCAN+rVV10": 3.69, "r²SCAN": 3.68, "PBEsol": 3.27, "LDA": 3.32, "HSE06": 4.79}, "last_filled_and_first_empty_levels'_shifts_from_the_polar_phase_eV": {"HSE06": [-0.23, 0.17]}}, "non-polar orthorhombic (Pbcn)": {"search": "PET-MAD relaxed 67 starts, of which 53 kept this phase, and r²SCAN+rVV10 refined 4.", "not_found": "In r²SCAN+rVV10 it relaxed to a structure nearer to the tetragonal phase. It ended 0.17 Å rms from the pure tetragonal phase, with 0 atoms over 0.7 Å from its sites, and 9% of the way to the monoclinic phase. That end lies at +16.0 meV per formula unit from the polar phase."}}, "r²SCAN+rVV10_structure_of_the_polar_phase": {"cell_A": [[10.575, 0.0, 0.0], [0.0, 10.155, 0.0], [0.0, 0.0, 10.202]], "fractional_positions": {"Nb": "0.0166 0.0074 0.0020; 0.5157 0.5138 0.4984", "Zr": "0.0146 0.0113 0.4994; 0.9818 0.2393 0.2475; 0.9796 0.2442 0.7527; 0.0136 0.5098 0.9979; 0.0131 0.5115 0.5052; 0.9851 0.7393 0.2486; 0.9873 0.7417 0.7492; 0.2374 0.0109 0.2504; 0.2332 0.0071 0.7510; 0.2663 0.2381 0.9961; 0.2643 0.2413 0.5083; 0.2320 0.5067 0.7495; 0.2634 0.7406 0.0032; 0.2632 0.7462 0.5007; 0.5167 0.0048 0.9939; 0.5150 0.0127 0.5005; 0.4883 0.2324 0.2415; 0.4851 0.2445 0.7507; 0.5153 0.5097 0.9992; 0.4877 0.7478 0.2529; 0.4823 0.7410 0.7505; 0.7356 0.0058 0.2500; 0.7342 0.0084 0.7481; 0.7634 0.2417 0.9978; 0.7652 0.2432 0.4984; 0.7353 0.5053 0.2507; 0.7333 0.5109 0.7493; 0.7627 0.7405 0.0043; 0.7671 0.7444 0.4992", "Ba": "0.2458 0.4980 0.2530", "O": "0.1329 0.1368 0.1205; 0.1162 0.1501 0.3757; 0.1328 0.1458 0.6302; 0.1062 0.1355 0.8790; 0.0460 0.3975 0.1640; 0.1773 0.4104 0.4780; 0.0547 0.4182 0.6989; 0.1832 0.4084 0.9339; 0.1165 0.6599 0.1154; 0.1072 0.6564 0.3884; 0.1338 0.6476 0.6299; 0.1164 0.6454 0.8736; 0.0609 0.9169 0.1749; 0.1820 0.9161 0.4320; 0.0660 0.9107 0.6802; 0.1802 0.9141 0.9358; 0.3881 0.0812 0.1231; 0.3686 0.1160 0.3750; 0.3838 0.1065 0.6259; 0.3652 0.1062 0.8722; 0.3238 0.2998 0.1701; 0.4322 0.3591 0.4346; 0.3140 0.3337 0.6927; 0.4361 0.3398 0.9300; 0.4015 0.6287 0.1144; 0.3882 0.6200 0.3959; 0.3867 0.6008 0.6283; 0.3622 0.6052 0.8750; 0.3087 0.8352 0.1901; 0.4280 0.8545 0.4267; 0.3145 0.8400 0.6795; 0.4280 0.8432 0.9236; 0.6341 0.1392 0.1235; 0.6176 0.1452 0.3760; 0.6339 0.1461 0.6254; 0.6166 0.1433 0.8740; 0.5600 0.4106 0.1810; 0.6763 0.4149 0.4370; 0.5614 0.4152 0.6736; 0.6820 0.4096 0.9254; 0.6405 0.6401 0.1274; 0.6172 0.6406 0.3776; 0.6319 0.6440 0.6228; 0.6137 0.6445 0.8752; 0.5721 0.9050 0.1728; 0.6790 0.9073 0.4251; 0.5664 0.9093 0.6788; 0.6852 0.9062 0.9260; 0.8871 0.1009 0.1191; 0.8644 0.1062 0.3742; 0.8822 0.1097 0.6243; 0.8661 0.1026 0.8769; 0.8038 0.3302 0.1834; 0.9282 0.3453 0.4260; 0.8120 0.3424 0.6783; 0.9252 0.3409 0.9277; 0.8801 0.6010 0.1266; 0.8636 0.6093 0.3754; 0.8821 0.6096 0.6271; 0.8640 0.6146 0.8758; 0.8171 0.8390 0.1806; 0.9293 0.8474 0.4298; 0.8178 0.8422 0.6801; 0.9388 0.8518 0.9364"}}, "run_times": ["one phase's search with PET-MAD, and its r²SCAN+rVV10 relaxations in our DFT code, 20 runs (96 atoms): 134 to 952 s each on 8 vCPUs (AMD EPYC, AMD EPYC 9755, Intel Xeon).", "tighter r²SCAN+rVV10 relaxations of the phases in our DFT code, 12 runs (96 atoms): 45 to 86 s each on 8 vCPUs (AMD EPYC 9755).", "r²SCAN+rVV10 single points in our DFT code, with a search for lower electronic states and Bader charges (96 atoms): 867 s on 8 vCPUs (AMD EPYC).", "the phases, bands and saddle relaxed again in r²SCAN, in our DFT code, with steps from PET-MAD (96 atoms): 2,187 s on 8 vCPUs (AMD EPYC).", "tighter r²SCAN relaxations of the phases in our DFT code (96 atoms): 308 s on 8 vCPUs (AMD EPYC 9755).", "r²SCAN single points in our DFT code, with a search for lower electronic states (96 atoms): 766 s on 8 vCPUs (AMD EPYC 9755).", "the phases, bands and saddle relaxed again in PBEsol, in our DFT code, with steps from PET-MAD (96 atoms): 1,063 s on 8 vCPUs (AMD EPYC).", "tighter PBEsol relaxations of the phases in our DFT code (96 atoms): 223 s on 8 vCPUs (AMD EPYC 9755).", "PBEsol single points in our DFT code, with a search for lower electronic states (96 atoms): 172 s on 8 vCPUs (AMD EPYC 9755).", "the phases, bands and saddle relaxed again in LDA, in our DFT code, with steps from PET-MAD (96 atoms): 1,972 s on 8 vCPUs (AMD EPYC).", "tighter LDA relaxations of the phases in our DFT code (96 atoms): 129 s on 8 vCPUs (AMD EPYC 9755).", "LDA single points in our DFT code, with a search for lower electronic states (96 atoms): 152 s on 8 vCPUs (AMD EPYC 9755).", "HSE06 single points in our DFT code, with a search for lower electronic states (96 atoms): 56 s on one H100.", "r²SCAN+rVV10 single points in our DFT code, with a search for lower electronic states, 2 runs (96 atoms): 177 to 199 s each on 8 vCPUs (AMD EPYC 9755)."]}